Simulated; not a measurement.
{"formula": "Hf2MoB6", "space_group": "P6/mmm", "property": "magnetic moments under pressure", "method": {"name": "r²SCAN, from cells of slightly less and more volume with the shape and atoms relaxed, at 0 K", "program": "dft", "known_error": "In our tests of r²SCAN on three strongly magnetic metals, the net moment's fall with pressure was within 12% of the measured one in two of them, but three times too small in YFe₂, and in 29 crystals whose d ln m/d ln V was 1 or more, another meta-GGA found no magnetic order in half, and typically differed by a factor of two in the rest."}, "notes": ["The values leave out spin–orbit coupling.", "The remaining notes are on the crystal's structure and ground state.", "r²SCAN can give a metal moments that are too large, or that the real one lacks, and can choose the wrong order."], "caution": "The crystal's structure or ground state is in some doubt; see the notes after the results.", "structure": {"cell": {"a": 5.352, "c": 3.446}, "sites": [["Hf", "2c", "1/3", "2/3", 0], ["Mo", "1a", 0, 0, 0], ["B", "6k", 0.3305, 0, 0.5]], "relaxed_in": "r²SCAN", "starting_structure": "a calculated one from the Alexandria database"}, "values": {"log_moment_slope_with_log_volume": 2.13, "hydrostatic_bulk_modulus_GPa": 267}, "ground_state": {"method": "r²SCAN", "program": "dft", "energy_above_hull_meV_per_atom": 71, "magnetic_order": "ferromagnetic", "kind_of_order_is_decided_in_this_method": false}, "notes_on_the_results": {"notes": ["With 2% less and more volume (steps of 0.02 in ln V), and the shape and atoms relaxed, in the same magnetic order, the pressure changes by +5.55 and −5.12 GPa, which is a bulk modulus of 267 GPa. Each 1% of volume changes a by 0.29% and c by 0.42%.", "The integral of the spin density's size, which is 0.07 μB per atom, changes by −3.96% when squeezed and by +4.56% when stretched, so d ln m/d ln V is 2.13. The net moment changes by −0.024 and +0.027 μB per formula unit.", "The remaining notes are on the crystal's structure and ground state.", "The magnetic order is undecided, since the lowest states are too close to rank with confidence."]}, "run_times": {"this_property": ["r²SCAN relaxation in a fixed cell, 5 runs (9 atoms, 1,134 k-points, spin-polarised): from 14 s (3 steps) to 20 s (2 steps) on 16 vCPUs (Intel Xeon), summing to 84 s."]}}